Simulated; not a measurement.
{"material": "amorphous SiO₂/largely crystalline HfO₂ with an oxide layer of 50% Al and 50% Ra", "family": "dipole layers between amorphous silica and largely crystalline hafnia", "design": {"dopant": "Ra", "codopant": "Al", "share": 50}, "added_cations_1e14_per_cm2": {"Al": 3.63, "Ra": 3.63}, "method": "Learned potentials made this structure. NEP89 quenched the two films, and PET-MAD relaxed them, and then, with every mass set to 25 u, melted the middle of the stack at 5000 K, held it at 3200 K for 4.5 ps, cooled it to 1400 K in 9 ps and then to 100 K, and relaxed it. r²SCAN at 500 eV (PAW, Γ point, dipole correction) then relaxed it for up to 12 steps, towards 0.12 eV/Å. Atoms tagged 0 stayed where the potentials put them, and those tagged 2 moved as one body. The undoped stacks' and crystalline oxides' values were calculated beforehand in the DFT code, with the same PAW files. A threshold shift is the vacuum step of a blank, which is the same stack with a layer of HfO₂, less this stack's.", "check_against_measurements": "This method missed its check: for six elements, differences between mean shifts were 0.32 V off, where 0.25 was allowed and predicting no change gives 0.44. That supports a large change's direction, and not its size. The other quantities are unchecked. Measured with Al alone, in other stacks: +40 mV for each 10¹⁴/cm² (Suarez-Segovia et al., IEEE Electron Device Letters), and +0.12 V for 0.56 nm of its oxide (Zheng et al., IEEE Transactions on Electron Devices, 2022). No measured shift was compared for Ra.", "limits": "There is no silicon channel, gate metal or fixed charge, and the layer was put at the interface by hand. The potentials have no explicit long-range electrostatics. PET-MAD's energies favour large dipoles more than r²SCAN's do, so it probably exaggerates differences between layers. The slab's free faces can set its gap. The melt's height is fixed by an assumed volume for each oxide, which the added thickness mostly repeats.", "note": "This is one small glass. Its step scatters from glass to glass by 0.6 to 1.2 V, depending on the layer, so only the mean of many is a prediction. A state's shares are as the DFT code divides it among the atoms, and another division would give other shares.", "zero_of_the_shifts": "The blank only adds HfO₂ to HfO₂, which should shift nothing, yet its vacuum step lies 0.26 ± 0.05 V from that of the stack with no layer, for an unknown cause. So the zero of these shifts is unsure by about that much, and those from the blank were mostly more negative than the measured ones.", "threshold_shift_of_all_cells_V": {"mean": -0.494, "standard_error": 0.077, "cells": 127, "mean_from_the_stack_with_no_layer": -0.227}, "r2SCAN": {"vacuum_step_hafnia_less_silica_eV": -0.42, "slab_gap_eV": 4.36, "highest_filled_state_shares": {"Si": 0.04, "O": 0.94, "Hf": 0.01, "Al": 0.0, "Ra": 0.01}, "lowest_empty_state_shares": {"Si": 0.01, "O": 0.57, "Hf": 0.33, "Al": 0.02, "Ra": 0.06}, "threshold_shift_V": 0.024, "largest_force_left_eV_per_angstrom": 0.036, "dopants": {"Al": {"effective_coordination_number": 4.38, "oxygen_bond_angstrom": 1.797, "share_of_its_oxygens_on_Si": 0.25, "share_of_its_oxygens_on_Hf": 0.88}, "Ra": {"effective_coordination_number": 6.11, "oxygen_bond_angstrom": 2.827, "share_of_its_oxygens_on_Si": 0.4, "share_of_its_oxygens_on_Hf": 0.7}}, "Si_O_Si_bridges": 43, "oxygens_on_one_Si": 10, "O_O_bonds": 0}, "structure_from_the_learned_potentials": {"cell_angstrom": [10.5, 10.5, 30.0], "elements": "Si O O Si Si Si Si O O Si Si O Si O O O O O O Si O O Si O O O O Si O Si O Si O O O O O O Si O O O Si O Si O Si Si O Si O Si Si O O Si O O O O O O O Si O Si O O O O O O O O O O Hf O O O O O O Hf Hf O Hf Hf Hf Hf O Hf O O Hf Hf Hf O O O O O O Hf Hf O O O O O O O Hf O O Hf O O O O O Hf O Hf O O O O O O O Hf O Hf O Hf Hf O O O Hf O Hf Hf Al Al Ra Ra O O O O O O O Al Ra O O Al Ra O", "tags": "111001111100101010001101100110101000101010111000011100101001101101110101111211211211111112111211211121221121112122111221211122121221121121112211111111111111111111", "positions_angstrom": [[0.991, 2.795, 12.207], [7.165, 9.236, 11.124], [2.78, 10.045, 11.674], [3.596, 3.694, 6.502], [5.059, 10.08, 8.322], [8.184, 3.072, 12.22], [1.987, 6.192, 12.296], [0.93, 1.347, 11.474], [0.719, 2.67, 13.794], [2.659, 9.032, 12.935], [6.963, 6.134, 8.089], [6.933, 4.547, 8.38], [10.044, 0.601, 11.132], [4.485, 0.013, 5.111], [5.84, 6.392, 13.815], [4.47, 0.942, 7.626], [2.466, 3.314, 12.004], [0.477, 1.61, 7.769], [4.698, 9.013, 7.174], [1.615, 8.083, 6.961], [4.471, 3.891, 10.794], [10.17, 5.739, 9.257], [4.222, 6.594, 6.455], [0.1, 3.812, 11.241], [7.704, 3.642, 10.757], [10.227, 4.294, 7.111], [6.672, 10.283, 8.488], [3.643, 0.531, 10.72], [3.519, 5.909, 12.737], [5.058, 1.201, 6.108], [8.951, 4.296, 13.085], [3.952, 9.093, 5.71], [9.958, 0.126, 9.6], [4.401, 7.62, 5.174], [2.312, 8.982, 5.752], [0.42, 6.954, 6.888], [1.735, 7.774, 12.479], [8.428, 6.353, 7.387], [4.286, 2.981, 9.426], [5.656, 6.439, 7.197], [9.982, 9.757, 12.023], [4.059, 3.789, 8.049], [4.04, 3.07, 12.158], [3.2, 1.755, 9.729], [7.151, 3.214, 9.282], [4.502, 2.638, 5.658], [7.608, 0.792, 7.589], [0.862, 3.185, 7.586], [8.03, 2.126, 8.461], [6.856, 7.652, 10.868], [2.247, 9.59, 14.355], [0.7, 4.78, 10.072], [9.959, 5.845, 7.627], [2.048, 3.235, 6.486], [8.945, 1.641, 11.787], [10.395, 0.1, 8.023], [7.043, 7.106, 9.381], [1.39, 3.783, 9.013], [3.802, 5.15, 5.853], [4.43, 9.937, 9.8], [4.455, 1.451, 11.823], [8.996, 0.065, 7.16], [4.2, 8.386, 13.208], [4.77, 6.911, 12.732], [0.916, 9.347, 7.762], [10.04, 5.197, 13.897], [5.78, 2.366, 9.381], [7.948, 7.155, 12.034], [6.688, 1.162, 6.273], [1.744, 5.801, 10.766], [2.917, 7.122, 7.37], [10.345, 4.599, 15.404], [8.952, 5.517, 20.473], [7.451, 0.181, 18.888], [3.618, 5.034, 19.77], [6.74, 0.311, 24.889], [7.629, 7.215, 14.332], [6.654, 3.03, 18.048], [8.67, 6.088, 23.248], [0.116, 6.242, 17.628], [6.502, 8.097, 15.972], [9.934, 4.047, 22.507], [0.596, 9.001, 20.023], [1.844, 3.644, 15.552], [9.484, 7.196, 19.175], [7.924, 0.702, 16.343], [4.963, 3.249, 19.174], [5.13, 6.636, 20.2], [0.054, 2.434, 21.42], [5.268, 5.888, 23.758], [9.062, 7.886, 21.08], [5.549, 2.418, 22.071], [5.114, 9.458, 18.471], [3.581, 9.479, 23.716], [5.857, 10.236, 20.153], [10.34, 5.95, 21.944], [7.607, 7.666, 22.542], [3.768, 10.301, 20.845], [8.189, 5.849, 18.249], [5.064, 0.273, 16.156], [6.653, 4.889, 24.732], [9.044, 2.51, 20.021], [0.373, 7.589, 23.012], [5.5, 9.93, 23.698], [1.631, 1.927, 18.648], [6.335, 8.369, 20.808], [7.414, 2.754, 22.799], [6.095, 6.243, 21.999], [3.877, 2.588, 20.8], [3.437, 7.67, 21.163], [1.992, 2.551, 22.633], [10.496, 1.205, 17.786], [2.745, 0.623, 22.461], [6.066, 7.958, 23.868], [9.539, 6.71, 14.057], [6.67, 9.808, 17.17], [1.323, 1.066, 20.509], [6.386, 0.343, 22.081], [4.626, 4.175, 22.735], [3.704, 2.199, 18.042], [3.514, 6.619, 24.26], [2.833, 4.089, 21.686], [2.375, 1.749, 15.902], [8.583, 1.661, 17.983], [8.549, 9.345, 23.16], [9.893, 0.879, 22.604], [1.457, 3.755, 17.577], [8.905, 2.475, 24.838], [8.075, 9.11, 13.896], [1.841, 5.714, 22.226], [4.461, 1.365, 23.285], [1.764, 5.481, 18.765], [6.059, 1.879, 20.2], [8.182, 1.004, 23.719], [0.695, 6.419, 20.101], [10.225, 9.369, 21.928], [8.307, 4.13, 23.933], [9.03, 3.62, 17.586], [8.166, 8.309, 17.934], [6.149, 4.676, 20.102], [2.464, 7.746, 23.016], [1.459, 9.678, 22.764], [7.966, 4.182, 19.405], [2.526, 9.066, 19.583], [7.119, 6.952, 17.329], [8.533, 8.88, 12.209], [0.032, 0.256, 14.976], [5.986, 0.321, 13.627], [2.498, 10.444, 18.024], [7.087, 2.603, 13.272], [4.405, 3.25, 13.67], [7.873, 5.916, 15.922], [1.074, 5.329, 13.323], [5.38, 7.128, 11.274], [5.63, 6.655, 18.249], [9.369, 5.183, 16.828], [3.659, 7.524, 16.102], [3.231, 4.933, 15.871], [1.317, 3.668, 20.14], [3.576, 0.85, 16.862], [5.998, 3.846, 15.437], [2.678, 7.361, 18.496]]}, "structure_after_r2SCAN": {"cell_angstrom": [10.5, 10.5, 30.0], "elements": "Si O O Si Si Si Si O O Si Si O Si O O O O O O Si O O Si O O O O Si O Si O Si O O O O O O Si O O O Si O Si O Si Si O Si O Si Si O O Si O O O O O O O Si O Si O O O O O O O O O O Hf O O O O O O Hf Hf O Hf Hf Hf Hf O Hf O O Hf Hf Hf O O O O O O Hf Hf O O O O O O O Hf O O Hf O O O O O Hf O Hf O O O O O O O Hf O Hf O Hf Hf O O O Hf O Hf Hf Al Al Ra Ra O O O O O O O Al Ra O O Al Ra O", "tags": "111001111100101010001101100110101000101010111000011100101001101101110101111211211211111112111211211121221121112122111221211122121221121121112211111111111111111111", "positions_angstrom": [[0.823, 2.772, 12.23], [6.88, 9.199, 11.126], [2.516, 9.893, 11.437], [3.596, 3.694, 6.502], [5.059, 10.08, 8.322], [8.018, 3.047, 12.197], [1.786, 6.165, 12.342], [0.774, 1.292, 11.568], [0.502, 2.703, 13.807], [2.437, 9.03, 12.822], [6.963, 6.134, 8.089], [6.933, 4.547, 8.38], [9.896, 0.574, 11.14], [4.485, 0.013, 5.111], [5.608, 6.417, 13.816], [4.47, 0.942, 7.626], [2.3, 3.281, 12.01], [0.477, 1.61, 7.769], [4.698, 9.013, 7.174], [1.615, 8.083, 6.961], [4.349, 3.75, 10.829], [10.131, 5.713, 9.248], [4.222, 6.594, 6.455], [-0.026, 3.761, 11.194], [7.599, 3.656, 10.737], [10.227, 4.294, 7.111], [6.672, 10.283, 8.488], [3.47, 0.43, 10.633], [3.31, 5.885, 12.804], [5.058, 1.201, 6.108], [8.785, 4.274, 13.04], [3.952, 9.093, 5.71], [9.942, 0.118, 9.593], [4.401, 7.62, 5.174], [2.312, 8.982, 5.752], [0.42, 6.954, 6.888], [1.499, 7.737, 12.505], [8.428, 6.353, 7.387], [4.225, 2.917, 9.416], [5.656, 6.439, 7.197], [9.721, 9.731, 12.01], [4.059, 3.789, 8.049], [3.849, 2.913, 12.162], [3.116, 1.691, 9.64], [7.106, 3.204, 9.264], [4.502, 2.638, 5.658], [7.608, 0.792, 7.589], [0.862, 3.185, 7.586], [8.03, 2.126, 8.461], [6.651, 7.601, 10.875], [2.035, 9.705, 14.19], [0.634, 4.736, 10.075], [9.959, 5.845, 7.627], [2.048, 3.235, 6.486], [8.794, 1.64, 11.732], [10.395, 0.1, 8.023], [6.972, 7.084, 9.396], [1.39, 3.783, 9.013], [3.802, 5.15, 5.853], [4.36, 9.886, 9.75], [4.201, 1.294, 11.806], [8.996, 0.065, 7.16], [3.983, 8.396, 13.098], [4.55, 6.899, 12.703], [0.916, 9.347, 7.762], [9.802, 5.184, 13.906], [5.74, 2.347, 9.357], [7.722, 7.156, 12.074], [6.688, 1.162, 6.273], [1.636, 5.761, 10.804], [2.917, 7.122, 7.37], [10.041, 4.586, 15.427], [8.54, 5.494, 20.484], [7.018, 0.167, 18.921], [3.214, 5.048, 19.794], [6.323, 0.321, 24.908], [7.381, 7.234, 14.346], [6.225, 3.031, 18.066], [8.253, 6.097, 23.268], [-0.284, 6.218, 17.651], [6.178, 8.093, 15.983], [9.517, 4.057, 22.527], [0.195, 8.988, 20.051], [1.505, 3.611, 15.606], [9.08, 7.167, 19.201], [7.46, 0.682, 16.362], [4.539, 3.245, 19.181], [4.746, 6.622, 20.204], [-0.37, 2.446, 21.427], [4.851, 5.897, 23.778], [8.663, 7.857, 21.114], [5.13, 2.434, 22.083], [4.679, 9.385, 18.547], [3.163, 9.488, 23.736], [5.426, 10.229, 20.185], [9.92, 5.959, 21.964], [7.19, 7.675, 22.562], [3.342, 10.298, 20.872], [7.805, 5.82, 18.258], [4.616, 0.165, 16.242], [6.235, 4.898, 24.752], [8.626, 2.507, 20.027], [-0.045, 7.598, 23.032], [5.083, 9.94, 23.718], [1.195, 1.893, 18.643], [5.942, 8.366, 20.842], [6.997, 2.764, 22.818], [5.676, 6.239, 22.019], [3.465, 2.605, 20.827], [3.042, 7.665, 21.182], [1.575, 2.56, 22.653], [10.059, 1.178, 17.784], [2.327, 0.632, 22.48], [5.649, 7.968, 23.888], [9.282, 6.685, 14.098], [6.248, 9.773, 17.228], [0.883, 1.075, 20.522], [5.968, 0.353, 22.101], [4.209, 4.184, 22.755], [3.29, 2.128, 18.114], [3.096, 6.628, 24.28], [2.412, 4.097, 21.711], [1.939, 1.701, 16.013], [8.154, 1.635, 17.982], [8.132, 9.354, 23.179], [9.476, 0.889, 22.623], [1.068, 3.747, 17.617], [8.488, 2.484, 24.857], [7.817, 9.129, 13.91], [1.424, 5.723, 22.245], [4.043, 1.374, 23.304], [1.362, 5.486, 18.784], [5.616, 1.862, 20.208], [7.765, 1.013, 23.738], [0.294, 6.412, 20.122], [9.814, 9.369, 21.952], [7.889, 4.14, 23.953], [8.614, 3.587, 17.556], [7.771, 8.29, 17.987], [5.737, 4.651, 20.139], [2.046, 7.756, 23.036], [1.042, 9.687, 22.784], [7.546, 4.174, 19.4], [2.127, 9.023, 19.595], [6.761, 6.933, 17.326], [8.245, 8.908, 12.222], [-0.262, 0.259, 14.913], [5.686, 0.363, 13.769], [2.066, 10.391, 18.059], [6.906, 2.59, 13.222], [4.214, 2.999, 13.682], [7.569, 5.924, 15.932], [0.836, 5.315, 13.338], [5.188, 7.002, 11.234], [5.271, 6.641, 18.252], [9.011, 5.15, 16.831], [3.371, 7.569, 16.078], [2.916, 4.866, 15.875], [0.9, 3.678, 20.173], [3.156, 0.794, 16.927], [5.736, 3.875, 15.389], [2.274, 7.348, 18.482]]}, "run_times": ["melt and quench of 2 cells with the learned potential PET-MAD, 64 runs (162 atoms): 1,942 to 4,843 s each on 4 vCPUs (AMD EPYC, Intel Xeon).", "r²SCAN relaxation, 128 runs (162 atoms): 213 to 3,487 s each on 16 vCPUs (AMD EPYC, Intel Xeon).", "HSE06 single point, 4 runs (162 atoms): 489 to 642 s each on 16 vCPUs (AMD EPYC)."]}